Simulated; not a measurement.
{"formula": "SrCo2Ga2B", "space_group": "P4/mmm", "property": "magnetocrystalline anisotropy and orbital moments", "method": {"name": "r²SCAN with spin–orbit coupling, in the projected form, by second variation, summed by tetrahedra, without the spins' canting", "program": "dft", "known_error": "On 20 ferromagnetic metals in our tests, given their measured structures and orders, it had the measured easy direction for 16 and the anisotropy constant within a factor of two for 10, but another order can reverse its sign. r²SCAN has no unique form for spins that can tilt. On 60 random magnets with small cells, in the DFT code but with smearing, older PAW data and coarser k-meshes, the spin–orbit part in its multicollinear form, which we trust less, differed from the projected form's by a median of 21%, and had the other sign for 6."}, "notes": ["The anisotropy is for 0 K, and includes the dipolar energy. We haven't tested the orbital moments against measurements.", "The remaining notes are on the crystal's structure and ground state.", "r²SCAN puts the magnetic metals Cr, Fe and Co too low in energy beside many of their compounds, so one that has been made can seem unstable, most of all where that element is among its competing phases.", "r²SCAN can give a metal moments that are too large, or that the real one lacks, and can choose the wrong order."], "values": {"anisotropy_constant_MJ_per_m3": 0.12, "anisotropy_energy_meV_per_magnetic_atom": 0.034, "easy_axis": "c", "direction_is_clear_of_the_k_point_error": true, "orbital_moments_μB": {"spins along c": {"Co": 0.02, "B": -0.004}, "spins along a": {"Co": 0.027, "B": 0.001}}}, "structure": {"cell": {"a": 3.964, "c": 5.797}, "sites": [["Sr", "1a", 0, 0, 0], ["Co", "2e", 0, 0.5, 0.5], ["Ga", "2h", 0.5, 0.5, 0.2531], ["B", "1b", 0, 0, 0.5]], "relaxed_in": "r²SCAN", "starting_structure": "a calculated one from the Alexandria database"}, "ground_state": {"method": "r²SCAN", "program": "dft", "energy_above_hull_meV_per_atom": 116, "magnetic_order": "antiferromagnetic"}, "notes_on_the_results": {"notes": ["In the calculated order, spins are parallel out to 5.61 Å, and opposed in all of the Co–Co pairs at 5.80 Å and in none at 6.27 Å. The real crystal's pattern can be another.", "Spin–orbit coupling is added to the collinear state by second variation. In r²SCAN the spin moments within atomic spheres are Co ±0.71, B ±0.04 μB.", "The easy axis is c. Spins at right angles to it, along a, cost 0.0342 meV per magnetic atom more, so K = 0.120 MJ/m³, to within about 0.007 from the k-points and how they are summed.", "In meV per magnetic atom, the energy along a less that along c is made of +0.041 from spin–orbit coupling in second variation with smearing, +0.000 from removing the smearing and −0.006 from the dipolar fields between the atoms (without a sample's shape). Half the change in each element's spin–orbit energy is Sr −0.005, Co +0.023, Ga +0.020, B +0.000. That splits what two elements cause together equally between them, and would add up to the first part if second order were exact.", "Orbital moments are means over a site's atoms, projected on orthogonalised (Löwdin) atomic orbitals, in second variation, and positive where parallel to the atom's spin.", "The dipolar part is summed over the spin density of the run without spin–orbit coupling. It leaves out each atom's field on itself, taking an atom to be all the points that lie nearest to it.", "In its projected form, r²SCAN sees the spin density only along the direction that is being tested, so a tilt of the spins away from that direction has no exchange field. Symmetry lets the spins cant when they lie along some of these directions. The projected form leaves out the energy of that canting, which can exceed the whole anisotropy, and reverse its sign.", "The finest k-mesh has 1,600 points. The directions' energies are summed on it by tetrahedra, which have no smearing but converge more slowly with the k-mesh. The density, the spin and orbital moments and the elements' shares have a Gaussian smearing of 0.1 eV. The PAW data and the cutoff, of 561 eV, are the defaults of the DFT code."]}, "run_times": {"this_property": ["r²SCAN single point (12 atoms, 200 k-points, spin-polarised): 18 s on 4 vCPUs (Intel Xeon).", "NumPy and SciPy, dipolar sum over the spin density: 4 s on 4 vCPUs (Intel Xeon).", "r²SCAN single point with force-theorem magnetic anisotropy, continued from the converged state (12 atoms, 200 k-points, 1,600-point k-mesh for the non-self-consistent bands, spin-polarised): 3.1 min on 4 vCPUs (Intel Xeon).", "Together these used 14 vCPU-minutes."]}}